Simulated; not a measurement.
{"formula": "Ba2CaCuV2F14", "space_group": "C2/c", "property": "relaxed structure and formation energy", "method": {"name": "r²SCAN+U (U = 1 eV on V)", "program": "dft", "known_error": "On oxides and halides with a U in our tests, it missed measured formation enthalpies by 0.03 eV per atom and volumes by 1% on average. Its competing phases and elements may have used any of our builds. Put on one zero, their energies agreed within 0.13 meV per atom in nine of ten, but about one magnetic run in fifty ended in another state."}, "notes": ["A learned potential took the relaxation's first steps, and DFT finished it. No distortion of lower symmetry was looked for, except any that an order of spins or orbitals brings, so the crystal may be unstable against one.", "The hull is built from a list of measured and predicted phases of these elements, in the same method. Most of those were relaxed by a learned potential and then loosely by DFT, which in a few left the potential's cell as it was.", "The energies of the metals with a U, and of O₂, F₂ and Cl₂, each have a shift that is fitted to measured formation enthalpies.", "In our tests on fluorides of Cr and Co, the method favoured the metal's higher valence by about 0.2 eV per metal atom, which bears on the energy above the hull.", "A label such as F1 counts that element's sites, in the structure's order.", "Our list of phases has no other structure of this formula, so none was compared.", "r²SCAN+U can choose the wrong magnetic order, or give one to a crystal that really has none."], "caution": "Some of these results are doubtful; see the notes after them.", "values": {"formation_energy_eV_per_atom": -3.506, "energy_above_hull_meV_per_atom": 0, "band_gap_eV": 1.07, "gap_is_direct": true, "least_direct_gap_eV": 1.07, "density_g_per_cm3": 4.52, "volume_Å3_per_atom": 13.72, "magnetic_order": "ferrimagnetic", "kind_of_order_is_decided_in_this_method": false, "net_moment_μB_per_formula_unit": 3.0, "dimensions_of_bonding": 3, "is_polar": false, "nearest_neighbours_Å": {"Cu–F": 1.89, "V–F": 1.89, "Ca–F": 2.27, "Ba–F": 2.67}, "neighbours": {"Ba": "11 F at 2.67 to 3.21 Å [1 more F at 3.46 Å]", "Ca": "8 F at 2.27 to 2.52 Å", "Cu": "6 F (2 at 1.89, 2 at 1.95 and 2 at 2.41 Å) [CuF₆ octahedron, uneven bonds, angles 83 to 97°]", "V": "6 F at 1.89 to 2.00 Å [VF₆ octahedron, angles 85 to 98°]", "F1": "1 V at 1.90 Å, 1 Ca at 2.33 Å and 1 Ba at 2.67 Å", "F2": "1 Cu at 1.89 Å, 1 Ca at 2.27 Å and 1 Ba at 2.73 Å", "F3": "1 Cu at 1.95 Å, 1 V at 1.99 Å (Cu–F–V 132°) and 1 Ba at 2.88 Å", "F4": "1 V at 1.92 Å, 1 Ca at 2.34 Å and 2 Ba at 2.97 and 3.21 Å", "F5": "1 V at 1.93 Å, 1 Cu at 2.41 Å (V–F–Cu 120°) and 2 Ba at 2.77 and 2.83 Å", "F6": "1 V at 2.00 Å, 1 Ca at 2.52 Å and 2 Ba at 2.74 and 2.82 Å", "F7": "1 V at 1.89 Å and 2 Ba at 2.72 and 2.96 Å"}, "shortest_distances_of_other_pairs_Å": {"Ca–V": 3.42, "Ba–V": 3.59, "Cu–V": 3.59, "Ca–Cu": 3.73, "Ba–Cu": 3.9}, "lowest_mixture_of_other_formulas": [{"formula": "BaVF5", "space_group": "P2_12_12_1", "share_of_atoms": 0.7, "formation_energy_eV_per_atom": -3.684, "structure_is_by_analogy": true}, {"formula": "CaCuF4", "space_group": "I4/mcm", "share_of_atoms": 0.3, "formation_energy_eV_per_atom": -3.074, "structure_is_from": "the Materials Project"}], "energy_above_that_mixture_meV_per_atom": -5}, "structure": {"cell": {"a": 13.809, "b": 5.368, "c": 14.812, "beta": 91.93}, "sites": [["Ba", "8f", 0.1893, 0.4332, 0.1225], ["Ca", "4e", 0, 0.9202, 0.25], ["Cu", "4a", 0, 0, 0], ["V", "8f", 0.1208, 0.4769, 0.3761], ["F", "8f", 0.0085, 0.4263, 0.6553], ["F", "8f", 0.0522, 0.0668, 0.1167], ["F", "8f", 0.0839, 0.2876, 0.4852], ["F", "8f", 0.1218, 0.205, 0.292], ["F", "8f", 0.1379, 0.2377, 0.9547], ["F", "8f", 0.1597, 0.2976, 0.7761], ["F", "8f", 0.2473, 0.0905, 0.5941]], "relaxed_in": "r²SCAN+U (U = 1 eV on V)", "before_relaxation": {"source": "a calculated one from the Materials Project", "space_group": "C2/c", "cell": {"a": 14.135, "b": 5.464, "c": 15.137, "beta": 91.52}, "sites": [["Ba", "8f", 0.1857, 0.4228, 0.1241], ["Ca", "4e", 0, 0.9218, 0.25], ["Cu", "4a", 0, 0, 0], ["V", "8f", 0.1221, 0.4747, 0.3758], ["F", "8f", 0.0066, 0.4214, 0.6548], ["F", "8f", 0.0512, 0.0649, 0.116], ["F", "8f", 0.0844, 0.2926, 0.4826], ["F", "8f", 0.118, 0.2074, 0.2881], ["F", "8f", 0.1449, 0.2432, 0.9554], ["F", "8f", 0.1605, 0.3014, 0.7779], ["F", "8f", 0.2468, 0.1077, 0.6015]]}}, "notes_on_the_results": {"notes": ["Through its 11 F, Ba shares a face with 1 V, edges with 3 Ba, 3 Ca, 1 Cu and 3 V, and corners with 2 Ba, 2 Cu and 1 V. Through its 8 F, Ca shares edges with 6 Ba and 2 V, and corners with 2 Cu and 2 V. Through its 6 F, Cu shares edges with 2 Ba, and corners with 4 Ba, 2 Ca and 4 V. Through its 6 F, V shares a face with 1 Ba, edges with 3 Ba and 1 Ca, and corners with 1 Ba, 1 Ca and 2 Cu.", "The formation energy is relative to bcc Ba, fcc Ca, fcc Cu, V's fitted energy and F₂'s fitted energy.", "The relaxed crystal is itself among the listed phases, one from the Materials Project, and the Materials Project or the COD lists a sample in its space group.", "The magnetic order is undecided, since the lowest states are too close to rank with confidence.", "Occupations of the d shells' natural orbitals, out of 1 for each spin, with U = 1 eV on V: V, majority 0.99, 0.98, 0.23, 0.18, 0.12 and minority 0.20, 0.17, 0.10, 0.07 × 2.", "The electrons with a U may settle in several states, and this is the lowest that a search found in this cell.", "The band gap is direct, at the zone-boundary point k = (1, 0, 0). Both edges of the gap belong to the majority spin. Here k is in the reciprocal axes of the conventional cell.", "The crystal has moments on Cu, which has no U, and in our tests on such compounds the gap in r²SCAN+U was typically a third of HSE06's."]}, "run_times": {"relaxation_and_ground_state": ["The learned potential PET-OMat, first guess at the structure, which DFT may not use (40 atoms): 12 s on 4 vCPUs (AMD EPYC).", "r²SCAN+U single point, 31 runs: from 13 s (40 atoms, 40 k-points, light settings) to 91 s (40 atoms, 80 k-points, spin-polarised) on 16 vCPUs, summing to 27 min.", "r²SCAN+U search for the lowest filling of the orbitals, 2 runs (40 atoms, 9 k-points, spin-polarised, light settings): 67 s to 9.1 min each on 4 vCPUs (AMD EPYC).", "r²SCAN+U relaxation, 3 runs (40 atoms, spin-polarised): from 48 s (24 k-points, 5 steps) to 68 s (40 k-points, 7 steps) on 16 vCPUs (AMD EPYC), summing to 3.0 min.", "r²SCAN+U single point with band energies, 2 runs (40 atoms, 80 k-points, spin-polarised): 61 s (bands at 25 k-points) and 79 s (bands at 53 k-points) on 16 vCPUs (AMD EPYC).", "Together these used 9.2 vCPU-hours."]}}